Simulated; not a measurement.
{"formula": "HgCdO2", "space_group": "C2/m", "property": "Seebeck coefficient against doping and temperature", "of": {"carriers": "electrons"}, "method": {"name": "Boltzmann equation at a constant relaxation time, on HSE06's bands with spin–orbit coupling, as our own script fitted them to its levels and r²SCAN's", "program": "The DFT code and BoltzTraP2 26.3.1", "known_error": "In our tests on 16 doped crystals with gaps under 1 eV in r²SCAN, it missed 66 measured coefficients by 20 μV/K in the median, and nine in ten by under 70."}, "notes": ["BoltzTraP2 interpolated the bands from 481 k-points that symmetry leaves distinct, and misses further points near the edges by about 1 meV.", "Each mass is that of one parabolic band with as many electrons and the same conductivity or Seebeck coefficient.", "The values without an axis are for grains of all orientations side by side. In so low a symmetry the axes are the conductivity's principal ones, which are found anew at each doping and temperature.", "While one sign of carrier conducts, the coefficient depends on how the relaxation time changes with energy, and not on its length. The second set of values has scattering in proportion to the density of states, which in doped crystals missed measurements by more, nearly always falling short, and sometimes had the wrong sign.", "The highest power factor is sought among the dopings of 10¹⁷ to 10²¹ per cm³ that give the coefficient the carriers' own sign, and leave the Fermi level within 0.5 eV of the gap.", "Doping only moves the Fermi level in the static crystal's bands, which is crude at 10²¹ per cm³. Phonon drag and polarons are left out, and whether the crystal can be so doped or so heated isn't calculated.", "The remaining notes are on the crystal's structure and ground state.", "The gap of an oxide of Zn, Cd, In or tetravalent Sn in r²SCAN is often half the real one."], "caution": "Some of these results are doubtful; see the notes after them.", "values": {"net_doping_per_cm3": [1e+18, 1e+19, 1e+20, 1e+21], "seebeck_coefficient_microvolt_per_K": {"300 K": [-373, -185, -55, null], "600 K": [-463, -269, -103, null], "900 K": [-517, -321, -142, null]}, "seebeck_coefficient_with_scattering_by_density_of_states_microvolt_per_K": {"300 K": [-324, -144, -34, null], "600 K": [-414, -222, -69, null], "900 K": [-466, -271, -100, null]}, "seebeck_coefficient_by_axis_microvolt_per_K": {"best conducting": {"300 K": [-374, -186, -55, null], "600 K": [-464, -270, -104, null], "900 K": [-518, -322, -144, null]}, "second": {"300 K": [-371, -184, -54, null], "600 K": [-461, -267, -102, null], "900 K": [-514, -318, -140, null]}, "third": {"300 K": [-374, -186, -55, null], "600 K": [-464, -269, -104, null], "900 K": [-517, -321, -142, null]}}, "conductivity_over_relaxation_time_1e18_per_ohm_m_s": {"300 K": [0.075, 0.75, 7.1, null], "600 K": [0.073, 0.73, 7.0, null], "900 K": [0.071, 0.71, 6.8, null]}, "conductivity_over_relaxation_time_by_axis_1e18_per_ohm_m_s": {"best conducting": {"300 K": [0.11, 1.1, 11, null], "600 K": [0.11, 1.1, 11, null], "900 K": [0.11, 1.1, 10, null]}, "second": {"300 K": [0.063, 0.62, 5.8, null], "600 K": [0.06, 0.6, 5.6, null], "900 K": [0.058, 0.58, 5.5, null]}, "third": {"300 K": [0.05, 0.49, 4.7, null], "600 K": [0.049, 0.48, 4.6, null], "900 K": [0.047, 0.47, 4.6, null]}}, "fermi_level_above_the_conduction_band_bottom_eV": {"300 K": [-0.04, 0.03, 0.19, null], "600 K": [-0.15, -0.02, 0.18, null], "900 K": [-0.27, -0.09, 0.16, null]}, "conductivity_mass_in_electron_masses": {"300 K": [0.37, 0.38, 0.4, null], "600 K": [0.38, 0.39, 0.4, null], "900 K": [0.4, 0.4, 0.41, null]}, "seebeck_mass_in_electron_masses": {"300 K": [0.39, 0.39, 0.4, null], "600 K": [0.39, 0.4, 0.4, null], "900 K": [0.4, 0.4, 0.41, null]}, "highest_power_factor_over_relaxation_time_1e10_W_per_m_K2_s": {"300 K": 2.8, "600 K": 7.7, "900 K": 14}, "doping_at_that_power_factor_per_cm3": {"300 K": 2e+19, "600 K": 6e+19, "900 K": 1e+20}, "seebeck_coefficient_at_that_power_factor_microvolt_per_K": {"300 K": -131, "600 K": -133, "900 K": -132}, "gap_of_these_bands_eV": 1.97}, "structure": {"cell": {"a": 6.043, "b": 3.476, "c": 6.297, "beta": 101.27}, "sites": [["Hg", "2a", 0, 0, 0], ["Cd", "2d", 0, 0.5, 0.5], ["O", "4i", 0.129, 0, 0.3139]], "relaxed_in": "r²SCAN", "starting_structure": "a calculated one from the Materials Project"}, "ground_state": {"method": "r²SCAN", "program": "dft", "energy_above_hull_meV_per_atom": 0, "magnetic_order": "none"}, "notes_on_the_results": {"notes": ["The bands are r²SCAN's, corrected by a fit to HSE06's own levels at 82 k-points. Near the edges the fit misses a point that is left out of it by about 2 meV, on average.", "The bands have a gap of 1.97 eV, against a gap of 0.99 eV in r²SCAN with spin–orbit coupling.", "Within 0.3 eV of their bottom, the conduction bands have minima at Γ (one valley).", "A null Seebeck coefficient at one doping is where the Fermi level would lie over 0.5 eV beyond the gap, which wasn't calculated."]}, "run_times": {"this_property": ["r²SCAN+SOC single point with band energies, 4 runs (4 atoms, 288 k-points): from 11 s (bands at 54 k-points) to 23 s (bands at 147 k-points) on 16 vCPUs, summing to 70 s.", "r²SCAN+SOC single point with band energies, 2 runs (4 atoms, 288 k-points): 18 s (bands at 34 k-points) and 22 s (bands at 10 k-points) on 4 vCPUs.", "Gaussian-process model of a hybrid's correction to the bands, 3 runs: 1 to 2 s each on 4 vCPUs (Intel Xeon), summing to 5 s.", "HSE06+SOC single point with band energies, 2 runs (4 atoms, 108 k-points, light settings): 2.6 min (bands at 20 k-points) and 4.4 min (bands at 28 k-points) on 16 vCPUs (AMD EPYC).", "BoltzTraP2, band interpolation and Boltzmann transport (4 atoms, 5 bands, 481 irreducible k-points): 12 s on 4 vCPUs (Intel Xeon).", "BoltzTraP2, band interpolation and search for valleys (4 atoms, 5 bands, 481 irreducible k-points): 8 s on 4 vCPUs (Intel Xeon).", "Together these used 2.2 vCPU-hours."]}}